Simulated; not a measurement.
{"formula": "Mn2SnS4", "space_group": "Cmmm", "property": "band gap", "method": {"name": "HSE06, without phonons or spin–orbit coupling, but for the values that name the coupling", "program": "dft", "known_error": "In our tests on eight chalcogenides of divalent manganese, HSE06 missed the measured gap by 0.3 eV on average, and was about 1 eV too narrow in the one oxide."}, "notes": ["That is with the moments along c, and is only an estimate, since a magnet's band edges may be other states in the two methods.", "Coordinates of k are in the reciprocal axes of the conventional cell.", "The remaining notes are on the crystal's structure and ground state.", "r²SCAN can choose the wrong magnetic order, or give one to a crystal that really has none."], "values": {"band_gap_eV": 1.44, "gap_type": "indirect", "valence_top_at": "zone-boundary point k = (0.5, 0.5, 0)", "conduction_bottom_at": "zone-boundary point k = (0, 1, 0.5)", "least_direct_gap_eV": 1.95, "least_direct_gap_at": "zone-boundary point k = (0, 1, 0.5)", "band_gap_with_spin_orbit_eV": 1.44}, "structure": {"cell": {"a": 7.362, "b": 10.432, "c": 3.666}, "sites": [["Mn", "4e", 0.25, 0.25, 0], ["Sn", "2c", 0.5, 0, 0.5], ["S", "4g", 0.2564, 0, 0], ["S", "4j", 0, 0.2559, 0.5]], "relaxed_in": "r²SCAN", "starting_structure": "a calculated one from the Materials Project"}, "ground_state": {"method": "r²SCAN", "program": "dft", "energy_above_hull_meV_per_atom": 19, "band_gap_eV": 0.62, "band_gap_with_spin_orbit_eV": 0.62, "magnetic_order": "antiferromagnetic"}, "notes_on_the_results": {"notes": ["Spin–orbit coupling doesn't change the gap in r²SCAN on this structure, and so is taken not to change HSE06's."]}, "run_times": {"this_property": ["HSE06 single point with band energies (7 atoms, 54 k-points, bands at 4 k-points, spin-polarised): 74 s on 16 vCPUs (AMD EPYC)."]}}